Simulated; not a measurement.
{"property": "XPS core-level shifts at a defect", "host": "diamond", "formula": "C", "space_group": "Fd-3m", "defect": "B on a site of C", "symbol": "B_C(-1)", "charge": -1, "series": ["Core-level shifts of the host's atoms around a guest on a site of C in diamond"], "method": "Every value is calculated by DFT, and not measured, in the plane-wave PAW program VASP 6.6.1. The cell has 216 sites, on a lattice from r²SCAN in our DFT code, with one mean-value k-point, a cutoff of 410 eV and the PAW files B_GW and C. The start is the lowest state of this charge in an earlier search of many sites, shapes and spins, in r²SCAN and HSE06. Its relaxation is in the meta-GGA r²SCAN, as a closed shell. That state's bonds, charges and core levels are used to choose at most three atoms, within 5.5 Å of the defect. On that structure, r²SCAN, the screened hybrid HSE06 and the GGA PBEsol give each one's binding energy as the difference of two total energies (ΔSCF), without and with a whole core hole. Its electron leaves the cell, the valence electrons relax, and the atoms and the other core electrons are held. The hole has no spin, and there is no spin–orbit coupling. Such an energy holds a constant of the PAW file, so only its shift is given, from a reference in the same supercell. Our own code aligns each cell with the perfect one by its far atoms' core levels, and takes out the potential of a charged defect's images, as Kumagai and Oba's point charges (Phys. Rev. B 89, 195205) in the crystal's calculated static permittivity. The warm-ups start from neutral atoms' density, which in a charged cell draws a harmless warning from VASP's mixer (BRMIX).", "definitions": "A positive shift is to a higher binding energy. It's that between two peaks of one sample, with one Fermi level, in the limit of few defects. A defect that moves the Fermi level also moves all the peaks together, which isn't counted. A charged defect's own potential is counted, with no screening by free carriers or by a nearby defect of the other sign. The initial-state part is from the Kohn–Sham core level in the ground state, and the screening part is the rest, which is negative where the electrons screen the hole better than at the reference. The final state is the one that an SCF with a closed shell reached, and there are no satellites, widths or intensities. Few atoms lie beside a dilute defect, so a shift doesn't show that its peak could be seen. A small v is a vacancy.", "lab_check": "This method missed its lab check, whose mark was a mean miss of 25%. On 36 shifts of a host's atom with one or two known bonds changed, r²SCAN's mean miss was 0.63 eV, or 56% of the measured shifts' mean size (59% in HSE06 and 52% in PBEsol). Of the 34 that were measured at 0.3 eV or more, it gave 33 the right sign and 1 almost no shift, but it gave the smaller shift of Si–H in silicon the wrong sign. All are lines of O, C, Si, Ge or As, so no metal's line was checked, and none was measured at a lone defect in a bulk crystal. They are of the same bond at a surface, at an interface or in a film, where its strain, screening and charge differ. Our shift was too large in 13 of the 14 where our defect was charged (mostly O–H), and too small in 15 of the 22 where it was neutral. On 6 shifts between two forms of a guest, mostly in heavily doped or implanted samples, r²SCAN's mean miss was 2.55 eV (89%), with every sign right. Most of that miss is from two shifts in SiO₂ between forms of opposite charge, which it made about 2.5 times too large.", "known_error": "In our tests in r²SCAN, a cell about twice as large moved 35 shifts at 16 charged defects by a mean 0.02 eV (1.5% of their mean size) and at most 0.08, and 12 shifts at 6 neutral ones by a mean 0.04 eV (6%) and at most 0.15, at a deep defect in silicon. A cutoff of 600 eV with harder PAW files for the light elements moved 20 shifts by a mean 0.01 eV (0.7%). Like atoms' core levels in the perfect cells differ by up to 0.04 eV, and mostly by under 0.01, so a shift of under 0.1 eV means little. Searching 61 defects again, with three times the random moves, found a lower state at 7 of their 183 stable charges (4%).", "notes": ["B's own line isn't given, as this defect is the reference for B's other forms in this crystal.", "With one k-point, atoms that should be alike beside a deep defect in silicon can differ in their places and shifts, and the most shifted of them is the one given. This host has shown the same error."], "lines": [{"line": "C 1s", "atom": "C3", "which": "the C whose bonds the defect changes most, or one of several such, which is on or near a site of its own, 1.6 Å from the nearest part of the defect", "neighbours_in_r²SCAN": "3 C at 1.53 Å and 1 B at 1.58 Å", "against": "the line of C in the perfect crystal", "shift_eV": {"r²SCAN": -2.21, "HSE06": -2.25, "PBEsol": -2.16}, "agreement_between_methods": "The three methods agree on the sign. They span 0.09 eV, or 4% of their mean size.", "parts_in_r²SCAN_eV": {"initial_state": -2.29, "screening": 0.08}, "alignment_and_images_included_in_r²SCAN_eV": -0.64, "reference_sites_in_r²SCAN": [{"neighbours": "4 C at 1.54 Å"}]}], "structure_in_r²SCAN": {"shape": "One B lies on a 4-fold site of C, with 4 C at 1.58 Å.", "largest_force_eV_per_Å": 0.01, "triplet_above_the_closed_shell_at_this_structure_and_k_point_eV": 4.92, "nearest_and_most_shifted_atoms": {"columns": "atom, x, y and z (Å from the defect's middle), and initial-state shift (eV; C 1s) from its own site in the perfect crystal, or for one of the defect's own atoms from its reference", "rows": ["B1 0.000 0.000 0.000 –", "C2 -0.911 -0.912 0.911 -2.29", "C3 0.912 0.911 0.911 -2.29", "C4 -0.911 0.911 -0.912 -2.29", "C5 0.912 -0.912 -0.912 -2.28", "C6 0.010 1.784 1.784 -0.96", "C7 -1.784 1.784 -0.010 -0.96", "C8 -1.784 -0.010 1.784 -0.96", "C9 1.785 1.784 0.009 -0.96", "C10 1.785 0.009 1.785 -0.96", "C11 -0.009 1.784 -1.785 -0.96", "C12 -0.009 -1.785 1.785 -0.96", "C13 -1.784 0.009 -1.785 -0.96", "C14 1.785 -1.785 -0.010 -0.96", "C15 1.785 -0.010 -1.785 -0.96", "C16 -1.784 -1.785 0.009 -0.96"]}, "primitive_cell_Å": ["0.0000 1.7799 -1.7799", "-1.7799 -1.7799 0.0000", "0.0000 1.7799 1.7799"], "supercell_matrix": [[-3, 0, 3], [-3, 0, -3], [-3, -6, -3]], "nearest_image_Å": 10.7}, "run_times": ["r²SCAN relaxation in VASP, with core levels and a triplet's single point (216 atoms): 262 s on 16 vCPUs (AMD EPYC).", "r²SCAN relaxation of the perfect cell in VASP, with core levels and Bader charges (216 atoms): 156 s on 16 vCPUs (AMD EPYC).", "r²SCAN single point in VASP, and its Bader charges in critic2 (216 atoms): 141 s on 16 vCPUs (AMD EPYC).", "r²SCAN single points without a core hole and with each, in VASP, from a semilocal warm-up, 2 runs (216 atoms): 201 s each on 16 vCPUs (AMD EPYC).", "HSE06 single point without a core hole, in VASP, from a semilocal warm-up, 2 runs (216 atoms): 299 to 385 s each on 16 vCPUs (AMD EPYC).", "HSE06 single point with a core hole, in VASP, from a semilocal warm-up, 2 runs (216 atoms): 319 to 323 s each on 16 vCPUs (AMD EPYC).", "PBEsol single points without a core hole and with each, in VASP, from a semilocal warm-up, 2 runs (216 atoms): 106 to 156 s each on 16 vCPUs (AMD EPYC).", "PBEsol single point without a core hole, in VASP, from a semilocal warm-up (216 atoms): 80 s on 16 vCPUs (AMD EPYC)."]}